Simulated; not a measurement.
{"subject": "A step of wet etching: the Ge–O bond of Ge(OH)₃–OGe(OH)₃, attacked in water by HF₂⁻, with 3 further water molecules", "context": "The cluster is a free molecule that stands for one site of GeO₂, with no lattice to hold it. The etchant is met in buffered and dilute HF. Clusters and etchants are crossed systematically, so this needn't be a workable etch, and one step's rate isn't a film's etch rate.", "cluster_smiles": "[OH][Ge]([OH])([OH])[O:2][Ge:1]([OH])([OH])[OH]", "etchant_smiles": "[F-:3].F", "numbered_atoms": "1 is the centre, 2 leaves it, and 3 or an atom like it attacks. Protons on N, O, S and halogens are free to move, so the names are of the starting forms.", "total_charge": -1, "method": {"search": "A learned potential (OrbMol-v2), with a correction for the solvent that we fitted to DFT, searched at random for the complexes, intermediates and saddles, with protons passing directly or by way of the other molecules. It kept only paths on which the named etchant breaks the named bond, though a water may bind the centre too, and which leave the cluster's other bonds whole. So an attack by another of the molecules, on another bond or on a capping group may be faster. Most of that search ran on a quicker network that we taught to copy the potential, which then refined the lowest. All structures are closed shells, so no path by way of radicals, or of the solid's own electrons and holes, was searched.", "structures_and_vibrations": "B3LYP-D4 in PySCF, in a C-PCM continuum of water with SMD's radii (but at least 2 Å for metals), then converged the lowest candidates, followed each saddle downhill to both its ends by relaxations in short steps, and gave the vibrations, by differences of its forces. Its basis is def2-SVP on H to F, and def2-TZVP on heavier atoms without the main groups' f functions, with diffuse functions on N, chalcogens and halogens. Every structure, vibration and energy here is from DFT or beyond. ", "energies": "Final energies are single points by PySCF, in the def2-TZVPD basis with density fitting, in SMD's continuum of water at 25 °C, with SMD18's radii for Br and I and at least 2 Å for each metal. Elements past Kr have def2's scalar-relativistic core potentials, and there is no other relativity, no spin–orbit coupling and no counterpoise correction. The second continuum is C-PCM, with 1.2 times the van der Waals radii (1.32 Å for H, and at least 2.4 Å for metals) and no surface tensions. The values in a vacuum are on the same structures. There most ions with two or more negative charges don't bind their last electrons, which only the basis holds in. CCSD(T) is a composite estimate of its basis limit in a vacuum, with ωB97M-V's solvation energy added: Hartree–Fock in quadruple zeta, MP2's correlation extrapolated from triple and quadruple zeta (both by PySCF), and Psi4's DLPNO-CCSD(T) less its local MP2 in triple zeta, with its normal cut-offs, but for a tight one on pairs and looser ones on triples. The bases are jun-cc-pV(n+d)Z for H, B to F and Al to Cl, cc-pwCVnZ for the d block, and aug-cc-pwCVnZ less its highest diffuse shell for the heavier p block, with core potentials from Cu on. The d block's outer cores and the heavier p block's d shells are correlated, and other cores are frozen. On 14 small reactions of ours, the local approximation was 0.014 eV (0.6% of their mean size) from canonical CCSD(T) on average, and at most 0.04 eV (3%), and bound every complex a little too weakly.", "charges_and_bond_orders": "Charges, Wiberg's bond orders (both in intrinsic atomic orbitals) and frontier levels are ωB97M-V's in SMD. Atoms are numbered by their lines in that point's own structure, and angles are in degrees.", "free_energies": "A free energy adds to each method's energy the zero-point and thermal terms of a rigid rotor and harmonic oscillator, with Grimme's free-rotor entropy for soft modes, at 1 mol/L. Each state is the lowest arrangement that was found for it, with no symmetry number or entropy of conformers, so values are for one bond. Changes of conformer and of hydrogen bonds, the moves of protons away from an intermediate's centre or within the reactants' and products' complexes, and a metal's uptake of water are all taken to be fast.", "barriers_and_rates": "The barrier is the largest rise in free energy along the path, from the separate reactants, their complex, or any intermediate that is reached before that rise's top. B3LYP-D4, with estimated thermal terms, judges which minima off the path are so reached. But where such a minimum seemed deep enough to raise the barrier, and its way in lay within about 30 kJ/mol of that top, ωB97M-V at 25 °C settles it for all methods. Every method's barrier is along the path that is lowest by ωB97M-V, which needn't be its own lowest. Rates are Eyring's, with no tunnelling or recrossing. The continuum is that of pure water at 25 °C at every temperature, which is a rough stand-in for a hot or concentrated bath, and its own entropy is counted in the energy. Bringing molecules together costs a gas's entropy here, so a barrier from the separate reactants probably grows too fast with temperature, by roughly 15 kJ/mol in 100 K, and these rates give no reliable activation energy."}, "known_errors": "These calculations missed their check against measurements, in every method. On 31 measured rates of molecules in water, ωB97M-V's barriers are 13 kJ/mol (17%) off on average, which is over a hundredfold in rate. It orders 49 of 53 clearly different pairs of molecules' rates rightly, but its differences are about as far off as the measured ones are large. Against 19 etch rates of Si, Ge and their compounds, each taken as one site's barrier, it's 27 kJ/mol (30%) off, and orders only 16 of 21 clear pairs rightly, so it doesn't predict selectivities. Its 22 activation energies are 30 kJ/mol (51%) too low on average. No molecule tested an oxidation, fluoride's attack on Si, or any bond of Si or Ge but Si–O, and nothing tested HfO₂, ZrO₂, a low-k film or any III–V compound but AlN. In our own tests, three new searches in place of the one, with an earlier and less thorough way of following them up, moved 102 barriers by 4 kJ/mol (6%) on average, 13 of them by over 10, and by at most 26. Converging and vibrating the structures again in a triple-zeta basis on every atom moved 21 smaller cases' barriers by 1.2 kJ/mol (1.4%) on average, and by at most 4. The forces leave out the grid's response. Adding it, on a finer grid, moved 34 structures' free energies by 0.3 kJ/mol on average (0.4% of a typical barrier), and by at most 3.", "separate_reactants": {"about": "The zero of every level is the cluster alone at 1 mol/L, and the etchant together with its waters at 1 mol/L, each in the continuum. The etchant's waters are arranged as in a further search, for forms with fewer hydrogen bonds, whose softer vibrations lower the free energy. ", "cluster": {"centre": "Ge6", "centre's_charge": 1.8, "centre's_neighbours": [{"atoms": "Ge6–O5", "group": "O(Ge), which leaves", "length_ang": 1.78, "bond_order": 0.73, "charge": -0.94, "hydrogen_bonds_accepted": 0}, {"atoms": "Ge6–O7", "group": "OH", "length_ang": 1.769, "bond_order": 0.79, "charge": -0.87, "hydrogen_bonds_accepted": 0, "angle_from_the_leaving_atom": 110}, {"atoms": "Ge6–O8", "group": "OH", "length_ang": 1.774, "bond_order": 0.78, "charge": -0.88, "hydrogen_bonds_accepted": 0, "angle_from_the_leaving_atom": 110}, {"atoms": "Ge6–O9", "group": "OH", "length_ang": 1.768, "bond_order": 0.79, "charge": -0.87, "hydrogen_bonds_accepted": 0, "angle_from_the_leaving_atom": 111}], "highest_filled_eV": -11.494, "lowest_empty_eV": 0.254}, "etchant_with_its_waters": {"molecules": "HF₂⁻ + 3 H₂O", "highest_filled_eV": -11.33, "imaginary_modes_counted_as_real_per_cm": ["52i"]}}, "mechanism": "associative: the centre takes a new group, and the bond breaks afterwards", "lowest_path_found": [{"point": "the reactants' complex", "molecules": "Ge₂H₆O₇ + HF₂⁻ + 3 H₂O", "free_energy_at_25_C_kJ_per_mol": {"ωB97M-V": 6.9, "PBE0-D3(BJ)": 0.0, "r²SCAN-D4": -7.5, "LC-ωPBE-D3(BJ)": 12.7, "ωB97M-V in C-PCM": -0.9}, "energy_without_thermal_terms_by_ωB97M-V_kJ_per_mol": -83.8, "centre": "Ge6", "centre's_charge": 1.78, "centre's_neighbours": [{"atoms": "Ge6–O5", "group": "O(Ge), which leaves", "length_ang": 1.777, "bond_order": 0.74, "charge": -0.94, "hydrogen_bonds_accepted": 0}, {"atoms": "Ge6–O7", "group": "OH", "length_ang": 1.772, "bond_order": 0.77, "charge": -0.87, "hydrogen_bonds_accepted": 1, "angle_from_the_leaving_atom": 111}, {"atoms": "Ge6–O8", "group": "OH", "length_ang": 1.767, "bond_order": 0.8, "charge": -0.89, "hydrogen_bonds_accepted": 0, "angle_from_the_leaving_atom": 112}, {"atoms": "Ge6–O9", "group": "OH", "length_ang": 1.773, "bond_order": 0.78, "charge": -0.87, "hydrogen_bonds_accepted": 0, "angle_from_the_leaving_atom": 108}]}, {"point": "saddle 1", "what": "Between the two ends of its descents, Ge6–F10 forms.", "unstable_mode_per_cm": "112i", "that_mode_mostly_changes": ["Ge6–F10"], "free_energy_at_25_C_kJ_per_mol": {"ωB97M-V": 22.3, "PBE0-D3(BJ)": 21.2, "r²SCAN-D4": 10.0, "LC-ωPBE-D3(BJ)": 31.3, "ωB97M-V in C-PCM": 7.7}, "energy_without_thermal_terms_by_ωB97M-V_kJ_per_mol": -68.2, "centre": "Ge6", "centre's_charge": 1.76, "centre's_neighbours": [{"atoms": "Ge6–O5", "group": "O(Ge), which leaves", "length_ang": 1.768, "bond_order": 0.74, "charge": -0.94, "hydrogen_bonds_accepted": 0}, {"atoms": "Ge6–O7", "group": "OH", "length_ang": 1.793, "bond_order": 0.72, "charge": -0.84, "hydrogen_bonds_accepted": 1, "angle_from_the_leaving_atom": 118}, {"atoms": "Ge6–O8", "group": "OH", "length_ang": 1.807, "bond_order": 0.69, "charge": -0.86, "hydrogen_bonds_accepted": 1, "angle_from_the_leaving_atom": 100}, {"atoms": "Ge6–O9", "group": "OH", "length_ang": 1.778, "bond_order": 0.78, "charge": -0.87, "hydrogen_bonds_accepted": 0, "angle_from_the_leaving_atom": 114}, {"atoms": "Ge6–F10", "group": "F", "length_ang": 2.335, "bond_order": 0.18, "charge": -0.62, "hydrogen_bonds_accepted": 1, "angle_from_the_leaving_atom": 84}]}, {"point": "intermediate 1", "what": "an adduct", "molecules": "Ge₂H₆O₇F⁻ + HF + 3 H₂O", "free_energy_at_25_C_kJ_per_mol": {"ωB97M-V": 6.6, "PBE0-D3(BJ)": 7.9, "r²SCAN-D4": -9.3, "LC-ωPBE-D3(BJ)": 15.5, "ωB97M-V in C-PCM": -8.3}, "energy_without_thermal_terms_by_ωB97M-V_kJ_per_mol": -89.3, "centre": "Ge6", "centre's_charge": 1.75, "centre's_neighbours": [{"atoms": "Ge6–O5", "group": "O(Ge), which leaves", "length_ang": 1.87, "bond_order": 0.57, "charge": -0.95, "hydrogen_bonds_accepted": 1}, {"atoms": "Ge6–O7", "group": "OH", "length_ang": 1.797, "bond_order": 0.74, "charge": -0.88, "hydrogen_bonds_accepted": 0, "angle_from_the_leaving_atom": 90}, {"atoms": "Ge6–O8", "group": "OH", "length_ang": 1.811, "bond_order": 0.69, "charge": -0.84, "hydrogen_bonds_accepted": 1, "angle_from_the_leaving_atom": 92}, {"atoms": "Ge6–O9", "group": "OH", "length_ang": 1.829, "bond_order": 0.65, "charge": -0.83, "hydrogen_bonds_accepted": 2, "angle_from_the_leaving_atom": 91}, {"atoms": "Ge6–F11", "group": "F", "length_ang": 1.885, "bond_order": 0.47, "charge": -0.66, "hydrogen_bonds_accepted": 0, "angle_from_the_leaving_atom": 179}]}, {"point": "saddle 2", "what": "Between the two ends of its descents, H26 moves from O14 to O5.", "unstable_mode_per_cm": "374i", "that_mode_mostly_changes": ["O14–H26", "O5–H26"], "free_energy_at_25_C_kJ_per_mol": {"ωB97M-V": 20.7, "PBE0-D3(BJ)": 17.8, "r²SCAN-D4": -1.4, "LC-ωPBE-D3(BJ)": 28.7, "ωB97M-V in C-PCM": 7.7}, "energy_without_thermal_terms_by_ωB97M-V_kJ_per_mol": -77.8, "centre": "Ge6", "centre's_charge": 1.77, "centre's_neighbours": [{"atoms": "Ge6–O5", "group": "OH(Ge), which leaves", "length_ang": 1.945, "bond_order": 0.46, "charge": -0.84, "hydrogen_bonds_accepted": 0}, {"atoms": "Ge6–O7", "group": "OH", "length_ang": 1.792, "bond_order": 0.74, "charge": -0.88, "hydrogen_bonds_accepted": 0, "angle_from_the_leaving_atom": 87}, {"atoms": "Ge6–O8", "group": "OH", "length_ang": 1.803, "bond_order": 0.71, "charge": -0.85, "hydrogen_bonds_accepted": 1, "angle_from_the_leaving_atom": 88}, {"atoms": "Ge6–O9", "group": "OH", "length_ang": 1.803, "bond_order": 0.71, "charge": -0.85, "hydrogen_bonds_accepted": 1, "angle_from_the_leaving_atom": 89}, {"atoms": "Ge6–F10", "group": "F", "length_ang": 1.858, "bond_order": 0.5, "charge": -0.64, "hydrogen_bonds_accepted": 0, "angle_from_the_leaving_atom": 179}], "other_changing_bonds": [{"atoms": "O5–H26", "length_ang": 1.146, "bond_order": 0.48}, {"atoms": "O14–H26", "length_ang": 1.289, "bond_order": 0.35}]}, {"point": "intermediate 2", "what": "an adduct", "molecules": "Ge₂H₇O₇F + F⁻ + 3 H₂O", "free_energy_at_25_C_kJ_per_mol": {"ωB97M-V": 20.3, "PBE0-D3(BJ)": 19.5, "r²SCAN-D4": 1.9, "LC-ωPBE-D3(BJ)": 29.8, "ωB97M-V in C-PCM": 6.7}, "energy_without_thermal_terms_by_ωB97M-V_kJ_per_mol": -80.7, "centre": "Ge6", "centre's_charge": 1.78, "centre's_neighbours": [{"atoms": "Ge6–O5", "group": "OH(Ge), which leaves", "length_ang": 1.974, "bond_order": 0.42, "charge": -0.81, "hydrogen_bonds_accepted": 0}, {"atoms": "Ge6–O7", "group": "OH", "length_ang": 1.788, "bond_order": 0.75, "charge": -0.88, "hydrogen_bonds_accepted": 0, "angle_from_the_leaving_atom": 87}, {"atoms": "Ge6–O8", "group": "OH", "length_ang": 1.8, "bond_order": 0.71, "charge": -0.85, "hydrogen_bonds_accepted": 1, "angle_from_the_leaving_atom": 87}, {"atoms": "Ge6–O9", "group": "OH", "length_ang": 1.799, "bond_order": 0.71, "charge": -0.84, "hydrogen_bonds_accepted": 1, "angle_from_the_leaving_atom": 88}, {"atoms": "Ge6–F10", "group": "F", "length_ang": 1.848, "bond_order": 0.51, "charge": -0.64, "hydrogen_bonds_accepted": 0, "angle_from_the_leaving_atom": 179}]}, {"point": "saddle 3", "what": "Between the two ends of its descents, Ge6–O5 breaks.", "unstable_mode_per_cm": "52i", "that_mode_mostly_changes": ["O5–Ge6"], "free_energy_at_25_C_kJ_per_mol": {"ωB97M-V": 28.6, "PBE0-D3(BJ)": 23.7, "r²SCAN-D4": 10.8, "LC-ωPBE-D3(BJ)": 37.1, "ωB97M-V in C-PCM": 16.2}, "energy_without_thermal_terms_by_ωB97M-V_kJ_per_mol": -72.3, "centre": "Ge6", "centre's_charge": 1.82, "centre's_neighbours": [{"atoms": "Ge6–O5", "group": "OH(Ge), which leaves", "length_ang": 2.912, "bond_order": 0.06, "charge": -0.87, "hydrogen_bonds_accepted": 1}, {"atoms": "Ge6–O7", "group": "OH", "length_ang": 1.759, "bond_order": 0.8, "charge": -0.86, "hydrogen_bonds_accepted": 1, "angle_from_the_leaving_atom": 87}, {"atoms": "Ge6–O8", "group": "OH", "length_ang": 1.769, "bond_order": 0.79, "charge": -0.86, "hydrogen_bonds_accepted": 0, "angle_from_the_leaving_atom": 69}, {"atoms": "Ge6–O9", "group": "OH", "length_ang": 1.76, "bond_order": 0.81, "charge": -0.88, "hydrogen_bonds_accepted": 0, "angle_from_the_leaving_atom": 81}, {"atoms": "Ge6–F10", "group": "F", "length_ang": 1.769, "bond_order": 0.6, "charge": -0.59, "hydrogen_bonds_accepted": 0, "angle_from_the_leaving_atom": 168}]}, {"point": "the products' complex", "molecules": "GeH₄O₄ + GeH₃O₃F + F⁻ + 3 H₂O", "free_energy_at_25_C_kJ_per_mol": {"ωB97M-V": 18.8, "PBE0-D3(BJ)": 10.3, "r²SCAN-D4": 0.9, "LC-ωPBE-D3(BJ)": 26.0, "ωB97M-V in C-PCM": 8.3}, "energy_without_thermal_terms_by_ωB97M-V_kJ_per_mol": -78.5, "centre": "Ge6", "centre's_charge": 1.83, "centre's_neighbours": [{"atoms": "Ge6–O5", "group": "OH(Ge), which leaves", "length_ang": 3.582, "bond_order": 0, "charge": -0.86, "hydrogen_bonds_accepted": 1}, {"atoms": "Ge6–O7", "group": "OH", "length_ang": 1.765, "bond_order": 0.8, "charge": -0.88, "hydrogen_bonds_accepted": 0}, {"atoms": "Ge6–O8", "group": "OH", "length_ang": 1.762, "bond_order": 0.8, "charge": -0.89, "hydrogen_bonds_accepted": 0}, {"atoms": "Ge6–O9", "group": "OH", "length_ang": 1.763, "bond_order": 0.79, "charge": -0.87, "hydrogen_bonds_accepted": 1}, {"atoms": "Ge6–F11", "group": "F", "length_ang": 1.756, "bond_order": 0.63, "charge": -0.57, "hydrogen_bonds_accepted": 0}]}], "barrier": {"at_25_C_kJ_per_mol": {"ωB97M-V": 28.6, "PBE0-D3(BJ)": 23.7, "r²SCAN-D4": 20.0, "LC-ωPBE-D3(BJ)": 37.1, "ωB97M-V in C-PCM": 24.4}, "range_over_the_methods_kJ_per_mol": 17.1, "that_range_as_percent_of_ωB97M-V's_barrier": 60, "by_ωB97M-V_it_runs": "from the separate reactants to saddle 3", "its_parts_by_ωB97M-V_kJ_per_mol": {"energy_in_a_vacuum": -182.3, "the_continuum": 110.0, "zero_point_energy": 25.2, "thermal_enthalpy": -13.6, "minus_T_times_entropy": 89.3}, "the_same_rise_by_the_structures'_B3LYP-D4_kJ_per_mol": 19.6}, "rates": [{"celsius": 25, "barrier_by_ωB97M-V_kJ_per_mol": 28.6, "log10_of_the_rate_per_second_with_1_mol_per_L_of_etchant": {"ωB97M-V": 7.8, "PBE0-D3(BJ)": 8.6, "r²SCAN-D4": 9.3, "LC-ωPBE-D3(BJ)": 6.3, "ωB97M-V in C-PCM": 8.5}, "log10_of_the_dilute_rate_constant_from_the_separate_reactants_by_ωB97M-V_L_per_mol_s": 7.8}, {"celsius": 80, "barrier_by_ωB97M-V_kJ_per_mol": 44.0, "log10_of_the_rate_per_second_with_1_mol_per_L_of_etchant": {"ωB97M-V": 6.4, "PBE0-D3(BJ)": 7.1, "r²SCAN-D4": 9.0, "LC-ωPBE-D3(BJ)": 5.1, "ωB97M-V in C-PCM": 8.2}}], "net_reaction": {"about": "That bond's reaction with the neutral reagent, between separate molecules in the continuum with no explicit water, each at 1 mol/L but for water, which is pure. Against eight measured equilibria, ωB97M-V's net reactions are 28 kJ/mol (109%) too favourable for the four in which HF replaces a borate's OH, and 6 (47%) off on average for the rest. Against the NBS tables (Wagman et al., J. Phys. Chem. Ref. Data 11, Suppl. 2, 1982), ωB97M-V in SMD hydrates a lone HF 14 kJ/mol (43%) too weakly, and a water 4 kJ/mol (16%) too strongly, which by itself makes the side with HF too high.", "smiles": "F + [OH][Ge]([OH])([OH])[O][Ge]([OH])([OH])[OH] >> [OH][Ge]([OH])([OH])[F] + [OH][Ge]([OH])([OH])[OH]", "free_energy_at_25_C_kJ_per_mol": {"ωB97M-V": -29.3, "PBE0-D3(BJ)": -27.7, "r²SCAN-D4": -31.4, "LC-ωPBE-D3(BJ)": -28.6, "CCSD(T)": -25.0, "ωB97M-V in C-PCM": -22.6}, "energy_without_thermal_terms_by_ωB97M-V_kJ_per_mol": -16.0}, "starts_in_the_search": 10749, "series": ["Ge–OGe(OH)₃, with OH or F on the centre, in which what changes is the number of F groups on the centre", "Ge(OH)₃ bound to a bridge or a halogen, in which what changes is the group that leaves", "M(OH)₃–OM(OH)₃, in which what changes is the element M", "Ge(OH)₃–OGe(OH)₃ with each etchant"], "structures_ang": {"the separate cluster": ["O -1.713 0.677 0.645", "Ge -0.489 -0.357 1.429", "O 0.066 0.239 2.997", "O -1.063 -1.975 1.843", "O 0.837 -0.387 0.258", "Ge 0.955 0.186 -1.424", "O 2.352 1.255 -1.607", "O -0.570 0.955 -1.904", "O 1.410 -1.136 -2.508", "H -2.595 0.633 1.051", "H 0.411 1.146 2.950", "H -1.401 -2.460 1.071", "H 2.268 2.072 -1.087", "H -1.192 0.974 -1.143", "H 0.725 -1.821 -2.571"], "the reactants' complex": ["O 0.032 -2.471 1.856", "Ge -0.247 -0.819 1.318", "O -1.540 -0.221 2.360", "O 1.173 0.242 1.499", "O -0.723 -0.866 -0.400", "Ge -0.983 0.404 -1.615", "O 0.395 1.515 -1.682", "O -2.474 1.305 -1.318", "O -1.110 -0.373 -3.204", "F 2.703 -1.861 -1.529", "F 2.547 0.312 -0.760", "O 1.812 -3.709 0.249", "O 0.307 2.862 0.858", "O -2.266 2.178 1.266", "H 0.689 -2.944 1.273", "H -1.872 0.659 2.047", "H 1.749 0.227 0.689", "H 1.240 1.067 -1.404", "H -2.503 1.662 -0.393", "H -1.889 -0.949 -3.278", "H 2.636 -0.868 -1.185", "H 1.379 -4.405 -0.269", "H 2.124 -3.054 -0.416", "H 0.671 2.046 1.265", "H 0.332 2.640 -0.096", "H -2.828 2.848 1.684", "H -1.357 2.576 1.183"], "saddle 1": ["O -1.335 -2.115 1.809", "Ge -0.117 -0.909 1.388", "O -0.704 0.671 1.943", "O 1.386 -1.316 2.225", "O 0.117 -0.979 -0.372", "Ge 0.625 0.168 -1.618", "O 1.677 1.535 -1.128", "O -0.929 1.049 -1.884", "O 0.844 -0.568 -3.222", "F 2.708 -0.863 -1.394", "F 3.249 -2.119 0.460", "O -2.801 1.142 0.135", "O 0.963 2.662 1.281", "O -3.604 -1.453 0.472", "H -2.191 -1.934 1.333", "H -0.062 1.412 1.749", "H 2.078 -1.649 1.605", "H 2.586 1.199 -1.045", "H -0.840 1.801 -2.490", "H 1.687 -1.052 -3.226", "H 3.002 -1.549 -0.398", "H -2.167 1.104 0.883", "H -2.203 1.149 -0.648", "H 1.280 2.312 0.415", "H 1.751 2.699 1.844", "H -3.372 -0.507 0.276", "H -3.628 -1.891 -0.393"], "intermediate 1": ["O 1.015 -2.227 -1.535", "Ge 0.008 -1.681 -0.180", "O 0.199 -2.987 0.995", "O -1.698 -1.542 -0.695", "O 0.556 -0.121 0.448", "Ge -0.519 1.315 0.978", "O 0.951 2.329 1.188", "O -1.209 0.379 2.366", "O -1.409 1.260 -0.618", "F 0.192 -0.880 -3.777", "F -1.599 2.779 1.470", "O -0.457 -1.990 3.430", "O 2.522 0.873 -1.192", "O 0.315 1.250 -2.725", "H 0.752 -1.793 -2.378", "H -0.025 -2.682 1.915", "H -1.900 -0.589 -0.820", "H 0.687 3.216 1.479", "H -1.845 0.922 2.858", "H -2.110 1.932 -0.640", "H 0.221 0.078 -3.325", "H 0.329 -1.842 3.977", "H -0.713 -1.092 3.099", "H 3.008 0.119 -1.559", "H 1.914 0.477 -0.519", "H -0.366 1.288 -2.004", "H 1.182 1.207 -2.237"], "saddle 2": ["O 2.529 -2.130 -0.446", "Ge 1.726 -0.743 0.289", "O 2.163 0.718 -0.608", "O 2.147 -0.660 1.996", "O -0.061 -1.023 0.177", "Ge -1.102 -1.538 -1.384", "O -2.398 -2.040 -0.253", "O 0.234 -2.669 -1.818", "O -1.033 0.168 -1.964", "F -2.086 -2.061 -2.870", "F 0.802 1.304 2.969", "O 1.077 2.756 0.838", "O -1.487 2.231 -0.150", "O -1.255 0.355 1.788", "H 1.880 -2.541 -1.066", "H 1.823 1.528 -0.143", "H 1.672 0.109 2.440", "H -3.162 -2.359 -0.759", "H 0.075 -3.077 -2.684", "H -1.524 0.258 -2.797", "H -0.505 0.740 2.342", "H 1.011 2.291 1.722", "H 1.549 3.587 0.996", "H -0.594 2.560 0.096", "H -1.321 1.550 -0.842", "H -0.645 -0.413 0.952", "H -1.515 1.097 1.178"], "intermediate 2": ["O 2.518 -2.105 -0.467", "Ge 1.731 -0.723 0.290", "O 2.133 0.745 -0.605", "O 2.137 -0.653 1.997", "O -0.065 -1.038 0.167", "Ge -1.125 -1.560 -1.414", "O -2.406 -2.039 -0.262", "O 0.221 -2.688 -1.810", "O -1.026 0.144 -1.982", "F -2.101 -2.088 -2.892", "F 0.854 1.318 2.982", "O 1.085 2.768 0.860", "O -1.462 2.243 -0.183", "O -1.291 0.375 1.847", "H 1.858 -2.518 -1.074", "H 1.804 1.553 -0.125", "H 1.674 0.128 2.444", "H -3.182 -2.359 -0.750", "H 0.088 -3.098 -2.680", "H -1.509 0.248 -2.818", "H -0.526 0.748 2.371", "H 1.030 2.298 1.744", "H 1.567 3.594 1.014", "H -0.571 2.554 0.088", "H -1.293 1.543 -0.853", "H -0.611 -0.490 0.887", "H -1.532 1.102 1.223"], "saddle 3": ["O 0.617 -0.935 2.206", "Ge -0.967 -0.231 1.787", "O -2.096 -1.372 1.069", "O -1.769 0.281 3.288", "O -0.599 1.160 0.741", "Ge 2.153 1.406 -0.178", "O 1.837 0.035 -1.233", "O 1.252 2.900 -0.471", "O 2.452 0.972 1.501", "F 3.766 1.926 -0.688", "F -1.070 -2.505 -0.969", "O -0.539 -0.436 -2.354", "O 1.334 -2.416 0.100", "O -2.195 1.469 -1.386", "H 0.910 -1.571 1.485", "H -1.710 -1.830 0.254", "H -1.323 1.034 3.707", "H 0.932 -0.017 -1.659", "H 0.379 2.812 -0.047", "H 1.813 0.286 1.830", "H -1.690 0.766 -1.868", "H -0.479 -0.662 -3.294", "H -0.775 -1.289 -1.868", "H 0.439 -2.544 -0.313", "H 1.690 -1.638 -0.378", "H -3.089 1.111 -1.275", "H -1.272 1.285 0.014"], "the products' complex": ["O -0.036 -1.079 -3.712", "Ge 0.435 -0.339 -2.175", "O 0.833 -1.743 -1.165", "O 1.849 0.708 -2.400", "O -0.936 0.606 -1.542", "Ge -1.794 -1.722 1.041", "O -1.164 -3.087 0.115", "O -2.741 -0.582 0.088", "O -0.608 -0.947 2.089", "F 1.720 -0.965 1.109", "F -2.979 -2.431 2.126", "O 2.443 1.341 0.200", "O -1.218 1.716 2.479", "O -0.069 2.505 0.099", "H -0.465 -0.452 -4.317", "H 1.247 -1.462 -0.290", "H 2.186 1.011 -1.518", "H -0.441 -2.746 -0.473", "H -2.142 -0.128 -0.567", "H 0.337 -0.965 1.709", "H -0.483 2.291 0.971", "H 3.288 1.642 0.566", "H 2.238 0.460 0.627", "H -0.992 0.757 2.419", "H -0.754 2.037 3.267", "H -0.623 1.353 -0.942", "H 0.868 2.219 0.196"]}, "run_times": ["search by a learned potential (OrbMol-v2) plus a model of solvation (27 atoms): 709 s on 32 vCPUs (AMD EPYC).", "convergence of saddles, with the descents to their ends, by B3LYP-D4 in C-PCM water, in PySCF, 4 runs (27 atoms): 580 to 1,577 s each on 16 vCPUs (AMD EPYC).", "relaxation of the lowest candidates by B3LYP-D4 in C-PCM water, in PySCF, 5 runs (27 atoms): 300 to 600 s each on 16 vCPUs (AMD EPYC).", "vibrations by B3LYP-D4 in C-PCM water, in PySCF, 8 runs (27 atoms): 666 to 982 s each on 32 vCPUs (AMD EPYC, Intel Xeon).", "def2-TZVPD single points in PySCF, in four functionals in SMD water, and in ωB97M-V also in C-PCM and a vacuum, 10 runs (27 atoms): 727 to 1,446 s each on 8 vCPUs (AMD EPYC, Intel Xeon).", "search by a learned potential (OrbMol-v2) plus a model of solvation, 3 runs (12 to 15 atoms): 130 to 333 s each on 16 vCPUs (AMD EPYC).", "relaxation of the lowest candidates by B3LYP-D4 in C-PCM water, in PySCF (15 atoms): 366 s on 8 vCPUs (Intel Xeon).", "vibrations by B3LYP-D4 in C-PCM water, in PySCF (15 atoms): 256 s on 16 vCPUs (AMD EPYC).", "relaxation of the lowest candidates by B3LYP-D4 in C-PCM water, in PySCF, 7 runs (2 to 12 atoms): 12 to 130 s each on 4 vCPUs (AMD EPYC, Intel Xeon).", "vibrations by B3LYP-D4 in C-PCM water, in PySCF, 6 runs (2 to 12 atoms): 7 to 189 s each on 4 vCPUs (AMD EPYC, Intel Xeon).", "def2-TZVPD single points in PySCF, in four functionals in SMD water, and in ωB97M-V also in C-PCM and a vacuum, 6 runs (2 to 15 atoms): 11 to 336 s each on 4 vCPUs (AMD EPYC, Intel Xeon).", "search by a learned potential (OrbMol-v2) plus a model of solvation, 3 runs (2 to 9 atoms): 11 to 198 s each on 4 vCPUs (AMD EPYC, Intel Xeon)."]}